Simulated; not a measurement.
{"formula": "SmCu3Fe4O12", "space_group": "Im-3", "property": "refractive index and optical absorption", "method": {"name": "r²SCAN+U by independent particles, moved to HSE06's gap, without excitons, local fields, phonons or spin–orbit coupling", "program": "our DFT code", "known_error": "We have no test on magnets or with 4f electrons held in the core, and in our tests on 54 other crystals with direct gaps over 1.2 eV, it missed the refractive index measured below the gap by 3% on average."}, "notes": ["The onsets share the error of HSE06's gap. In our tests on 44 magnetic insulators of 3d metals, HSE06 missed the measured gap, mostly an edge of absorption, by 0.7 eV on average, and was usually too wide.", "The remaining notes are on the crystal's structure and ground state.", "The measured crystal that matches it was made under high pressure, and may be only metastable at normal pressure.", "Sm is calculated as trivalent, with its 4f electrons held in the core, so their moment and levels are left out. Its PAW file is pslibrary's, regenerated with an added f projector that was set by agreement with VASP.", "r²SCAN binds monovalent Cu in oxides too weakly against divalent Cu and the metal, by about 0.1 eV for each Cu atom in our test against measurement. So it makes Cu₂O unstable against CuO and Cu, though the real one is stable. Sm's empty 4f level may really lie below the conduction band, and narrow the gap.", "In our tests on oxides, the gap in r²SCAN with a U missed measured ones by 0.5 eV on average, and was about as often too wide as too narrow.", "r²SCAN+U can choose the wrong magnetic order, or give one to a crystal that really has none."], "caution": "Some of these results are doubtful; see the notes after them.", "values": {"refractive_index_at_long_wavelengths": 2.81, "electronic_permittivity": 7.88, "refractive_index_at_589_nm": 3.92, "abbe_number": null, "onset_of_direct_absorption_at_1_per_μm_eV": 2.09, "onset_above_band_gap_eV": 0.0, "onset_of_direct_absorption_at_10_per_μm_eV": 2.23, "direct_absorption_at_589_nm_per_μm": 1.7, "efficiency_of_an_ideal_solar_cell_0.5_μm_thick_by_direct_absorption_percent": 20.7}, "structure": {"cell": {"a": 7.385}, "sites": [["Sm", "2a", 0, 0, 0], ["Cu", "6b", 0, 0.5, 0.5], ["Fe", "8c", 0.25, 0.25, 0.25], ["O", "24g", 0, 0.1656, 0.31]], "relaxed_in": "r²SCAN+U (U = 2.5 eV on Fe)", "starting_structure": "a measured one from the Crystallography Open Database"}, "ground_state": {"method": "r²SCAN+U", "program": "our DFT code", "energy_above_hull_meV_per_atom": 6, "magnetic_order_without_4f_moments": "antiferromagnetic"}, "notes_on_the_results": {"notes": ["Every transition is moved up by 1.09 eV, which makes the least direct gap 2.09 eV, as in HSE06. That is also its band gap.", "The transition across r²SCAN+U's least direct gap is weak: its Kane energy 2|p|²/m is 0.18 eV, as a mean over polarisations. Several states lie at each end, and the Kane energy is summed over those at one end. The first transition at that point whose mean Kane energy is 1 eV or more lies 0.26 eV higher.", "Up to 9 eV, the mean ε₂, smoothed, has peaks of 14 at 2.5 eV, 7.2 at 4.2 eV, 11 at 5.2 eV and 5.0 at 8.8 eV.", "Light of 589 nm lies above the direct gap, so the index there is the real part of a complex one, which we haven't tested and which can change fast with the wavelength. The index doesn't rise from 656 nm to 486, where it is 3.39 and 3.32, so it has no Abbe number.", "Sunlight (AM1.5G) offers 12.6 mA/cm² above the band gap of 2.09 eV, of which a film 500 nm thick on a mirror, with no reflection at its front, absorbs 12.5. With only the radiative loss of a perfect absorber with that gap, a film's efficiency would be 20.7%. That is as uncertain as the absorption near the edge.", "The shift exceeds the gap that it corrects, so the strength of the absorption near the edge is uncertain. Where that absorption is strong, the index is uncertain too, even at long wavelengths. In a magnet one shift for all transitions is crude, and those within an ion's own shell, which colour many such crystals, are missing. The 4f electrons of Sm are held in the core, so every transition from or to them is missing, and the real crystal can absorb light below these onsets."]}, "run_times": {"this_property": ["Our DFT code, HSE06 single point with band energies (40 atoms, 3×3×3 k-mesh, bands at 4 k-points, spin-polarised): 5.8 min on 32 vCPUs (AMD EPYC).", "Our DFT code, r²SCAN+U single point with independent-particle optics, 2 runs (40 atoms, 5×5×5 k-mesh, spin-polarised): 31 s (1 k-point for the optics, 99 empty bands) and 14 min (148 empty bands) on 16 vCPUs (AMD EPYC).", "Together these used 6.9 vCPU-hours."]}}